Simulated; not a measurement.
{"formula": "AgReO4", "space_group": "Pmn2_1", "property": "band gap", "method": {"name": "HSE06, without phonons or spin–orbit coupling, but for the values that name the coupling", "program": "dft", "known_error": "In our tests on 25 oxides of early transition metals to which it gave 2 to 4 eV, HSE06 missed the measured gap, mostly an edge of absorption, by 0.4 eV on average, and was usually too wide."}, "notes": ["HSE06's band edges were sought on its k-mesh, at points where the ground state's bands lie at or near their edges, and where its own levels pointed to a narrower gap. So a place that symmetry doesn't fix is usually taken from those bands, and is only rough.", "The change that spin–orbit coupling makes to the gap is from HSE06 made self-consistent with it.", "Coordinates of k are in the reciprocal axes of the conventional cell."], "caution": "The crystal's structure or ground state is in some doubt; see the notes after the results.", "values": {"band_gap_eV": 3.88, "gap_type": "indirect", "valence_top_at": "zone-boundary point k = (0, 0.5, 0)", "conduction_bottom_at": "zone-boundary point k = (0.5, 0.5, 0.5)", "least_direct_gap_eV": 4.14, "least_direct_gap_at": "near k = (0, 0.5, 0.29)", "band_gap_with_spin_orbit_eV": 3.77, "least_direct_gap_with_spin_orbit_eV": 4.04}, "structure": {"cell": {"a": 7.112, "b": 5.224, "c": 5.051}, "sites": [["Ag", "2a", 0, 0.1028, 0], ["Re", "2a", 0, 0.6376, 0.5006], ["O", "2a", 0, 0.3177, 0.4123], ["O", "2a", 0, 0.6656, 0.8428], ["O", "4b", 0.1989, 0.7869, 0.3752]], "relaxed_in": "r²SCAN", "starting_structure": "a calculated one from the Alexandria database"}, "ground_state": {"method": "r²SCAN", "program": "dft", "energy_above_hull_meV_per_atom": 31, "band_gap_eV": 2.73, "band_gap_with_spin_orbit_eV": 2.61, "magnetic_order": "none"}, "notes_on_the_results": {"notes": ["The remaining notes are on the crystal's structure and ground state.", "The crystal lies 31 meV per atom above another structure of this formula, a measured one (COD 2008824) in space group I4_1/a."]}, "run_times": {"this_property": ["HSE06 single point with band energies, 2 runs (12 atoms): 6 s (24 k-points, bands at 3 k-points) and 29 s (64 k-points, bands at 1 k-point) on 16 vCPUs.", "HSE06+SOC single point with band energies (12 atoms, 24 k-points, bands at 3 k-points): 44 s on 16 vCPUs (AMD EPYC).", "Together these used 21 vCPU-minutes."]}}